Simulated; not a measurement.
{"formula": "MnScWO6", "space_group": "P4_2nm", "property": "infrared spectrum", "method": {"name": "r²SCAN+U (U = 1.7 eV on Mn and 3 eV on W), from the harmonic vibrations at Γ and the Born charges, with those charges from Berry phases, and with the electronic permittivity in HSE06", "program": "dft", "known_error": "In our tests of r²SCAN on 200 measured infrared and Raman lines of 41 crystals, half of the frequencies were within 1.6% and nine in ten within 7%, soft ones worst, but no intensity was compared with a measurement; none of those tests was on a magnet."}, "notes": ["In our tests HSE06's electronic permittivity was 5% below the measured one in MnO, and 7 to 25% below PBEsol+U's in four oxides.", "By symmetry, the optical modes are 3B1 + 9B2, seen in Raman spectra alone; 8A1 + 14E, seen in both Raman and infrared spectra; and 3A2, seen in neither.", "Only a few kinds of bond are examined in naming a mode's motion, so it may also stretch others.", "The magnetic order has less symmetry than the atoms, and the modes are averaged over its domains, so any splitting that it causes is left out.", "The lines are at their harmonic, transverse frequencies, and a negative one is imaginary. Stability away from Γ wasn't calculated. Intensities are areas, averaged over directions and for a mole of the formula as it's written. A relative one has the largest as 100, and is null where symmetry forbids the line. Brackets give the direction of the field that is absorbed. Only the main shares of the kinetic energy are given.", "The values leave out spin–orbit coupling.", "The remaining notes are on the crystal's structure and ground state.", "In our tests on oxides, the gap in r²SCAN with a U missed measured ones by 0.5 eV on average, and was about as often too wide as too narrow.", "r²SCAN+U can choose the wrong magnetic order, or give one to a crystal that really has none."], "caution": "Some of these results are doubtful; see the notes after them.", "values": {"infrared_active_lines": 22, "strongest_line_cm-1": null, "as_calculated_for_the_unstable_structure": {"strongest_line_cm-1": 539, "its_intensity_km_per_mol": 2365, "total_intensity_km_per_mol": 12994, "highest_polar_longitudinal_frequency_cm-1": 856, "lines": [{"frequency_cm-1": -127, "symmetry": "E (⊥ c)", "relative_intensity": 89, "raman_active": true, "kinetic_energy": "O 83%"}, {"frequency_cm-1": 68, "symmetry": "E (⊥ c)", "relative_intensity": 0, "raman_active": true, "kinetic_energy": "W 76%, Sc 15%"}, {"frequency_cm-1": 127, "symmetry": "B1", "relative_intensity": null, "raman_active": true, "kinetic_energy": "O 100%"}, {"frequency_cm-1": 139, "symmetry": "B2", "relative_intensity": null, "raman_active": true, "kinetic_energy": "W 64%"}, {"frequency_cm-1": 166, "symmetry": "A2", "relative_intensity": null, "raman_active": false, "kinetic_energy": "O 100%"}, {"frequency_cm-1": 169, "symmetry": "E (⊥ c)", "relative_intensity": 10, "raman_active": true, "kinetic_energy": "Sc 41%, Mn 36%, O 21%"}, {"frequency_cm-1": 228, "symmetry": "E (⊥ c)", "relative_intensity": 0, "raman_active": true, "kinetic_energy": "Sc 38%, W 34%, O 19%"}, {"frequency_cm-1": 234, "symmetry": "A2", "relative_intensity": null, "raman_active": false, "kinetic_energy": "O 100%"}, {"frequency_cm-1": 248, "symmetry": "E (⊥ c)", "relative_intensity": 2, "raman_active": true, "kinetic_energy": "Mn 54%, Sc 23%, O 17%"}, {"frequency_cm-1": 268, "symmetry": "B2", "relative_intensity": null, "raman_active": true, "kinetic_energy": "Mn 36%, O 23%, W 23%"}, {"frequency_cm-1": 278, "symmetry": "E (⊥ c)", "relative_intensity": 67, "raman_active": true, "kinetic_energy": "O 56%, Sc 34%"}, {"frequency_cm-1": 293, "symmetry": "E (⊥ c)", "relative_intensity": 18, "raman_active": true, "kinetic_energy": "O 62%, Mn 28%"}, {"frequency_cm-1": 298, "symmetry": "B1", "relative_intensity": null, "raman_active": true, "kinetic_energy": "O 100%"}, {"frequency_cm-1": 319, "symmetry": "E (⊥ c)", "relative_intensity": 0, "raman_active": true, "kinetic_energy": "O 61%, Sc 18%"}, {"frequency_cm-1": 321, "symmetry": "A1 (∥ c)", "relative_intensity": 0, "raman_active": true, "kinetic_energy": "Mn 41%, W 41%"}, {"frequency_cm-1": 344, "symmetry": "E (⊥ c)", "relative_intensity": 2, "raman_active": true, "kinetic_energy": "O 88%"}, {"frequency_cm-1": 349, "symmetry": "A1 (∥ c)", "relative_intensity": 98, "raman_active": true, "kinetic_energy": "Sc 68%, O 28%"}, {"frequency_cm-1": 355, "symmetry": "B2", "relative_intensity": null, "raman_active": true, "kinetic_energy": "Sc 48%, Mn 32%, O 20%"}, {"frequency_cm-1": 368, "symmetry": "A1 (∥ c)", "relative_intensity": 86, "raman_active": true, "kinetic_energy": "O 47%, Mn 38%", "motion": "stretches Mn–O"}, {"frequency_cm-1": 401, "symmetry": "B1", "relative_intensity": null, "raman_active": true, "kinetic_energy": "O 100%"}, {"frequency_cm-1": 402, "symmetry": "E (⊥ c)", "relative_intensity": 3, "raman_active": true, "kinetic_energy": "O 90%"}, {"frequency_cm-1": 421, "symmetry": "A2", "relative_intensity": null, "raman_active": false, "kinetic_energy": "O 100%"}, {"frequency_cm-1": 446, "symmetry": "B2", "relative_intensity": null, "raman_active": true, "kinetic_energy": "O 88%", "motion": "stretches Mn–O"}, {"frequency_cm-1": 451, "symmetry": "E (⊥ c)", "relative_intensity": 13, "raman_active": true, "kinetic_energy": "O 93%", "motion": "stretches Mn–O"}, {"frequency_cm-1": 494, "symmetry": "E (⊥ c)", "relative_intensity": 3, "raman_active": true, "kinetic_energy": "O 95%", "motion": "stretches W–O"}, {"frequency_cm-1": 506, "symmetry": "A1 (∥ c)", "relative_intensity": 3, "raman_active": true, "kinetic_energy": "O 97%"}, {"frequency_cm-1": 529, "symmetry": "A1 (∥ c)", "relative_intensity": 5, "raman_active": true, "kinetic_energy": "O 99%"}, {"frequency_cm-1": 531, "symmetry": "B2", "relative_intensity": null, "raman_active": true, "kinetic_energy": "O 91%", "motion": "stretches Mn–O"}, {"frequency_cm-1": 539, "symmetry": "E (⊥ c)", "relative_intensity": 100, "raman_active": true, "kinetic_energy": "O 91%"}, {"frequency_cm-1": 590, "symmetry": "B2", "relative_intensity": null, "raman_active": true, "kinetic_energy": "O 99%", "motion": "stretches W–O"}, {"frequency_cm-1": 613, "symmetry": "A1 (∥ c)", "relative_intensity": 1, "raman_active": true, "kinetic_energy": "O 99%", "motion": "stretches W–O"}, {"frequency_cm-1": 653, "symmetry": "B2", "relative_intensity": null, "raman_active": true, "kinetic_energy": "O 82%", "motion": "stretches Mn–O"}, {"frequency_cm-1": 671, "symmetry": "A1 (∥ c)", "relative_intensity": 10, "raman_active": true, "kinetic_energy": "O 99%"}, {"frequency_cm-1": 697, "symmetry": "E (⊥ c)", "relative_intensity": 35, "raman_active": true, "kinetic_energy": "O 96%", "motion": "stretches W–O"}, {"frequency_cm-1": 750, "symmetry": "B2", "relative_intensity": null, "raman_active": true, "kinetic_energy": "O 90%", "motion": "stretches W–O"}, {"frequency_cm-1": 840, "symmetry": "A1 (∥ c)", "relative_intensity": 4, "raman_active": true, "kinetic_energy": "O 99%", "motion": "stretches W–O"}, {"frequency_cm-1": 855, "symmetry": "B2", "relative_intensity": null, "raman_active": true, "kinetic_energy": "O 98%", "motion": "stretches W–O"}]}}, "structure": {"cell": {"a": 4.743, "c": 9.043}, "sites": [["Mn", "2a", 0, 0, 0], ["Sc", "2a", 0, 0, 0.3311], ["W", "2a", 0, 0, 0.6645], ["O", "4c", 0.1841, 0.1841, 0.834], ["O", "4c", 0.1902, 0.1902, 0.5172], ["O", "4c", 0.2065, 0.2065, 0.1619]], "relaxed_in": "r²SCAN+U (U = 1.7 eV on Mn and 3 eV on W)", "starting_structure": "a calculated one from the Alexandria database"}, "ground_state": {"method": "r²SCAN+U", "program": "dft", "energy_above_hull_meV_per_atom": 34, "magnetic_order": "antiferromagnetic"}, "notes_on_the_results": {"notes": ["The second strongest line, at 349 cm⁻¹, is 98% as strong as the strongest, so a small error could make them change places. No line or strength counts as a value, since the structure is unstable.", "The Born charges, as means over directions and each element's atoms, are 3.62 for Mn, 4.30 for Sc, 8.20 for W and −2.69 for O. A line's dipole needn't follow from the mean Born charges, since their principal values run from 3.20 to 5.05 for Sc, from 6.41 to 9.35 for W and from −5.19 to −1.18 for O.", "An imaginary frequency means that in r²SCAN+U the crystal would distort along that vibration. Moving the atoms along the vibration at 127i cm⁻¹ would lower the space group to Cm or Pc, or further, depending on how its components are combined."]}, "run_times": {"this_property": ["r²SCAN+U finite-difference Γ-point phonons with their ground state (36 atoms, 60 k-points, spin-polarised): 66 min on 16 vCPUs (Intel Xeon).", "r²SCAN+U single point with Berry-phase polarisation, 55 runs (36 atoms, 128 k-points, spin-polarised): 69 s to 5.2 min each on 16 vCPUs, summing to 2.7 h.", "HSE06 single point (36 atoms, 24 k-points, spin-polarised): 16 min on 16 vCPUs (Intel Xeon).", "HSE06 DFPT permittivity and Born charges with their ground state (36 atoms, 24 k-points, further k-points of its own for the field's response, spin-polarised): 31 min on 32 vCPUs (AMD EPYC).", "Together these used 81 vCPU-hours."]}}